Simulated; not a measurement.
{"formula": "Cu2GaAlS4", "space_group": "I-4", "property": "dielectric response", "method": {"name": "r²SCAN perturbation theory, at 0 K", "program": "dft", "known_error": "In our tests against measurements, in r²SCAN, electronic permittivities over 5, in transition metals' compounds, were typically 16% too high (12 crystals), and static ones under 20 in those compounds were 13% off (10, mostly measured at room temperature)."}, "notes": ["Our six compounds of Cu had electronic permittivities 15 to 38% too high.", "The indices and the reflectance, at normal incidence, hold well below the gap and above the vibrations, and the polarisability is by Clausius and Mossotti's relation. A single permittivity is a mean over directions, and the single index and the reflectance follow from the mean electronic permittivity. The principal indices are listed lowest first, and the birefringence is their spread.", "Tensors have x along a and y in the plane of a and b, and a Born tensor is that of the atom at its site's listed position, with a row for each direction of the field. An element's sites are numbered in the structure's order.", "The listed frequencies are harmonic, at Γ and transverse, with each degenerate set given once. Stability away from Γ wasn't calculated.", "The static permittivity is for a cell that keeps its shape, so it leaves out any part from a piezoelectric strain.", "The remaining notes are on the crystal's structure and ground state.", "r²SCAN puts Cu's and Ag's filled d levels too high, so such a compound's gap is typically 0.6 to 1.1 eV too narrow, and can close."], "values": {"static_permittivity": 8.76, "electronic_permittivity": 6.65, "ionic_permittivity": 2.11, "refractive_index": 2.58, "principal_refractive_indices": [2.571, 2.584, 2.584], "birefringence": 0.013, "reflectance_below_the_gap": 0.195, "electronic_polarisability_Å3_per_formula_unit": 23.0, "static_permittivity_tensor": [[8.6, 0, 0], [0, 8.6, 0], [0, 0, 9.08]], "electronic_permittivity_tensor": [[6.68, 0, 0], [0, 6.68, 0], [0, 0, 6.61]], "born_charges_e": [{"site": "Cu1", "mean": 0.63, "tensor": [[0.62, -0.09, 0], [0.09, 0.62, 0], [0, 0, 0.63]]}, {"site": "Cu2", "mean": 0.63, "tensor": [[0.65, 0.13, 0], [-0.13, 0.65, 0], [0, 0, 0.61]]}, {"site": "Ga", "mean": 2.74, "tensor": [[2.71, 0.05, 0], [-0.05, 2.71, 0], [0, 0, 2.8]]}, {"site": "Al", "mean": 2.67, "tensor": [[2.6, 0.22, 0], [-0.22, 2.6, 0], [0, 0, 2.8]]}, {"site": "S", "mean": -1.67, "tensor": [[-1.5, -0.1, -0.01], [0.06, -1.79, -0.72], [0.09, -0.68, -1.71]]}], "infrared_active_frequencies_cm-1": [83, 102, 113, 131, 190, 227, 269, 271, 342, 359, 433, 437], "permittivity_that_each_adds": [0.0, 0.05, 0.01, 0.01, 0.11, 0.15, 0.21, 0.21, 0.47, 0.12, 0.49, 0.28], "other_optical_frequencies_cm-1": [295, 314, 361], "highest_polar_longitudinal_frequency_cm-1": 469}, "structure": {"cell": {"a": 5.308, "c": 10.49}, "sites": [["Cu", "2a", 0, 0, 0], ["Cu", "2c", 0, 0.5, 0.25], ["Ga", "2b", 0, 0, 0.5], ["Al", "2d", 0, 0.5, 0.75], ["S", "8g", 0.2465, 0.252, 0.626]], "relaxed_in": "r²SCAN", "starting_structure": "a calculated one from the Materials Project"}, "ground_state": {"method": "r²SCAN", "program": "dft", "energy_above_hull_meV_per_atom": 1, "magnetic_order": "none"}, "notes_on_the_results": {"notes": ["Of the 2.11 that the ions add to the mean permittivity, 0.49 comes from the vibration at 433 cm⁻¹ (kinetic energy 57% Al and 43% S), 0.47 from that at 342 cm⁻¹ (73% S and 24% Ga) and 0.28 from that at 437 cm⁻¹ (54% Al and 46% S). The lowest vibration that adds 0.1 or more is at 190 cm⁻¹ (34% S, 28% Cu, 20% Al and 18% Ga), and adds 0.11. The polar vibrations' mean frequency, weighted by what each adds and taken over inverse squares, is 313 cm⁻¹. That leaves out those under 190 cm⁻¹, which together add only 0.07.", "The lowest optical vibration's kinetic energy is 78% Cu and 15% S, and the highest one's 54% Al and 46% S."]}, "run_times": {"this_property": ["r²SCAN DFPT Γ-point phonons, permittivity and Born charges with their ground state (8 atoms, 5×5×5 k-mesh, 6×6×6 k-mesh for the field's response in a reduced basis): 2.5 min on 16 vCPUs (AMD EPYC)."]}}